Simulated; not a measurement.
{"reaction": "Mg(acac)2(CO) → Mg(acac)2 + CO", "what": "Loss of CO from bis(acetylacetonato)(carbonyl)magnesium as a neutral molecule, in the gas", "ligands": {"acac": "acetylacetonato", "CO": "carbonyl"}, "about": "Each species is calculated as one uncharged molecule in vacuum, in its lowest form found, whatever its form in a real solid, liquid or vapour. Molecules are chosen to fill series, and some have never been made.", "series": ["Loss of L from Mg(acac)2L as a neutral molecule, in the gas"], "method": {"program": "The DFT code, in Gaussian basis sets, with all electrons and scalar relativity (X2C).", "structures": "Shapes, conformers and spins were searched with the learned potential OrbMol-v2. The lowest few of each spin were then relaxed in PBE0-D3(BJ), which also gave the harmonic vibrations. That used x2c-TZVPPall on C and H, and the energies' basis on other atoms.", "energies": "Single points on those structures, each with a search for lower electronic states, in x2c-TZVPPall (quadruple zeta from K on) with added diffuse functions, and with no counterpoise correction. Open shells are unrestricted, and so is a singlet where that lowers it. Each species has the spin that is lowest in ωB97M-V, which is the main method. ωB97M(2) is a double hybrid.", "CCSD(T)": "On restricted Hartree–Fock orbitals, in x2c-TZVPPall, plus MP2's change on going to x2c-QZVPPall with added diffuse functions. Hf to Hg instead have cc-pwCVTZ-PP and cc-pwCVQZ-PP, with core potentials. The valence is correlated, with any shells just under it, and the rest is frozen. It isn't extrapolated to a complete basis.", "thermal_terms": "An ideal gas at 1 bar, of rigid rotors with PBE0-D3(BJ)'s unscaled harmonic vibrations. The entropy of modes under about 100 cm⁻¹ is damped by Grimme's formula. Only one conformer counts, so entropies and free energies of floppy molecules are rough. All the methods share these terms, and the spin–orbit shift.", "charges_and_bond_orders": "Intrinsic charges and spin populations come from the DFT code's own form of intrinsic atomic orbitals, and bond orders are Wiberg–Mayer indices in similar orbitals.", "spin_orbit_coupling": "Only degenerate radicals' first-order lowering is counted, from their PBE0 orbitals, or for a free atom from the DFT code's built-in PBE atom."}, "check_against_measurements": "This reaction counts as unchecked, as the check had too few cases like it. On 25 measured binding enthalpies of neutral ligands (mostly CO on transition metals, and amines and ethers on group 13), ωB97M-V is off by a mean of 13 kJ/mol (12%), and misses the marks that were set beforehand.", "check_of_the_search": "Of 139 random reactions that were searched again, with 2.5 times the effort and other random starts, 0 of 263 species and 2 of 32 saddles came out over 4 kJ/mol lower. The largest fall in a barrier was 41 kJ/mol (13%). The reaction enthalpies moved by a mean of 0.1 kJ/mol (0.04%). That leaves out 1 whose repeat hadn't ended.", "products_less_reactants": {"enthalpy_at_298_K_kJ_per_mol": {"ωB97M-V": 9.4, "PBE0-D3(BJ)": 9.4, "r²SCAN-D4": 8.4, "ωB97M(2)": 8.5, "CCSD(T)": 8.8}, "agreement": "The 5 values agree on its sign. They span 1 kJ/mol, or 10% of ωB97M-V's.", "its_parts_kJ_per_mol": {"ωB97M-V electronic energy": 13.2, "spin–orbit shift": 0.0, "PBE0-D3(BJ) zero-point energy": -2.4, "heating to 298 K": -1.5}, "PBE0-D3(BJ)_entropy_at_298_K_J_per_mol_K": 110, "ωB97M-V_Gibbs_energy_at_1_bar_kJ_per_mol": {"298 K": -23, "500 K": -48, "700 K": -73}, "D3(BJ)_dispersion's_part_of_PBE0's_value_kJ_per_mol": 9.9}, "the_broken_bond_in_PBE0-D3(BJ)": {"ligand": "CO", "binds": "not bonded to the centre", "distances_Å": {"Mg–C": 2.943}, "bond_order": 0.04, "ligand's_intrinsic_charge_e": 0.0, "ligand's_Bader_charge_e": 0.0, "electronic_energy_to_part_the_unrelaxed_fragments_kJ_per_mol": 17, "their_relaxation_afterwards_kJ_per_mol": {"the rest": -3, "the ligand": 0}}, "ceilings_on_the_rate": {"method": "A rough ceiling, as no path was searched: the equilibrium constant, times the rate at which the two products would rejoin if every collision of hard spheres 5 Å across did so, and at most kT/h. A barrier to rejoining, a change of spin or the need to line up makes the real rate lower, perhaps by powers of ten. It's the forward rate alone, in the high-pressure limit, so a small molecule at a reactor's pressure can be far slower, and a surface far faster. The rates aren't checked against measurements, and an error of 10 kJ/mol changes one 8-fold at 300 °C. The methods share their entropies, whose error can be tenfold too, and isn't in the spread.", "200 °C": "In every method it's at the cap that kT/h sets, 10^13.0 per s, so the energies don't limit it.", "300 °C": "In every method it's at the cap that kT/h sets, 10^13.1 per s, so the energies don't limit it.", "400 °C": "In every method it's at the cap that kT/h sets, 10^13.1 per s, so the energies don't limit it."}, "species": [{"species": "Mg(acac)2(CO)", "name": "bis(acetylacetonato)(carbonyl)magnesium", "formula": "C11H14MgO5", "spin": "singlet", "starts_relaxed": {"by the learned potential": 48, "by DFT, until clearly higher": 3}, "in_PBE0-D3(BJ)": {"bonds_to_the_centre": [{"ligand": "acac", "count": 2, "binds": "by 2 of its 2 possible donor atoms", "distances_Å": {"Mg–O": [1.949, 1.949]}, "sum_of_those_bonds'_orders": 0.3, "ligand's_intrinsic_charge_e": -0.82}, {"ligand": "CO", "count": 1, "binds": "not bonded to the centre", "distances_Å": {"Mg–C": 2.943}, "bond_order": 0.04, "ligand's_intrinsic_charge_e": 0.0}], "angles_degrees": {"O–Mg–O": [92, 94, 112, 113, 124]}, "centre's_charge_e": {"intrinsic": 1.65, "Bader": 1.77}, "dipole_moment_D": 0.42, "highest_filled_level_eV": -6.6, "orbital_gap_eV": 5.36, "zero_point_energy_kJ_per_mol": 610.2, "entropy_at_298_K_J_per_mol_K": 635, "strongest_harmonic_infrared_bands_[cm⁻¹,km/mol]": [[538, 151], [1453, 427], [1522, 672], [1572, 847], [1653, 1136]], "atoms_Å": "Mg 0.000 0.000 0.000; C 4.021 -0.936 -0.912; C 2.557 -0.671 -1.103; O 1.883 -0.504 -0.048; C 2.042 -0.630 -2.408; C 0.691 -0.456 -2.742; C 0.291 -0.503 -4.187; O -0.246 -0.260 -1.916; H 4.553 -1.069 -1.852; H 4.141 -1.830 -0.297; H 4.463 -0.107 -0.356; H 2.736 -0.793 -3.219; H 1.134 -0.672 -4.854; H -0.446 -1.298 -4.324; H -0.201 0.435 -4.451; C -1.874 2.857 2.521; C -1.520 1.521 1.938; O -0.683 1.539 0.987; C -2.116 0.370 2.462; C -1.868 -0.934 2.004; C -2.579 -2.081 2.659; O -1.079 -1.232 1.066; H -0.964 3.339 2.883; H -2.280 3.492 1.731; H -2.594 2.784 3.333; H -2.816 0.492 3.275; H -1.837 -2.778 3.054; H -3.244 -1.765 3.459; H -3.150 -2.622 1.901; C 1.256 2.419 -1.110; O 1.636 3.440 -1.384"}}, {"species": "Mg(acac)2", "name": "bis(acetylacetonato)magnesium", "formula": "C10H14MgO4", "spin": "singlet", "starts_relaxed": {"by the learned potential": 32, "by DFT, until clearly higher": 1}, "in_PBE0-D3(BJ)": {"bonds_to_the_centre": [{"ligand": "acac", "count": 2, "binds": "by 2 of its 2 possible donor atoms", "distances_Å": {"Mg–O": [1.942, 1.942]}, "sum_of_those_bonds'_orders": 0.32, "ligand's_intrinsic_charge_e": -0.83}], "angles_degrees": {"O–Mg–O": [93, 118]}, "centre's_charge_e": {"intrinsic": 1.66, "Bader": 1.77}, "dipole_moment_D": 0.0, "highest_filled_level_eV": -6.64, "orbital_gap_eV": 5.39, "zero_point_energy_kJ_per_mol": 594.4, "entropy_at_298_K_J_per_mol_K": 547, "strongest_harmonic_infrared_bands_[cm⁻¹,km/mol]": [[547, 156], [1452, 447], [1520, 630], [1573, 917], [1651, 1184]], "atoms_Å": "Mg 0.000 0.000 0.000; C -1.917 2.433 2.884; C -1.479 1.197 2.156; O -0.734 1.383 1.150; C -1.909 -0.053 2.619; C -1.576 -1.283 2.035; C -2.111 -2.546 2.641; O -0.843 -1.427 1.013; H -2.450 3.083 2.188; H -1.032 2.980 3.217; H -2.553 2.216 3.739; H -2.544 -0.071 3.492; H -1.272 -3.189 2.917; H -2.732 -2.364 3.515; H -2.689 -3.083 1.887; C 4.027 -0.095 -1.298; C 2.530 -0.033 -1.365; O 1.925 -0.063 -0.254; C 1.909 0.052 -2.618; C 0.524 0.116 -2.825; C 0.000 0.206 -4.227; O -0.348 0.107 -1.908; H 4.389 0.743 -0.698; H 4.321 -1.009 -0.778; H 4.495 -0.068 -2.280; H 2.545 0.069 -3.491; H -0.595 1.116 -4.325; H 0.792 0.207 -4.973; H -0.672 -0.635 -4.408"}}, {"species": "CO", "name": "carbon monoxide", "formula": "CO", "smiles": "[C-]#[O+]", "spin": "singlet"}], "notes_on_the_results": {"remarks": ["In the lowest form found, CO is only loosely held, over 1.3 times the sum of the covalent radii from the centre."]}, "run_times": ["search over shapes, conformers and spins, with the learned potential OrbMol-v2, 3 runs (2 to 31 atoms): 11 to 567 s each on 4 vCPUs (AMD EPYC, Intel Xeon).", "PBE0-D3(BJ) relaxations and vibrations, in the DFT code, 2 runs (29 to 31 atoms): 224 to 525 s each on 16 vCPUs (AMD EPYC).", "single points in four functionals, with PBE0's charges and bond orders, in the DFT code, 2 runs (29 to 31 atoms): 150 to 234 s each on 16 vCPUs (AMD EPYC).", "PBE0-D3(BJ) relaxations and vibrations, in the DFT code (2 atoms): 6 s on 4 vCPUs (AMD EPYC).", "single points in four functionals, with PBE0's charges and bond orders, in the DFT code (2 atoms): 9 s on 4 vCPUs (AMD EPYC).", "CCSD(T) in a triple-zeta basis, and MP2 in a quadruple-zeta one, in the DFT code, 2 runs (29 to 31 atoms): 49 to 66 s each on one H200.", "CCSD(T) in a triple-zeta basis, and MP2 in a quadruple-zeta one, in the DFT code (2 atoms): 3 s on 4 vCPUs (AMD EPYC).", "PBE0-D3(BJ) single points of the two unrelaxed fragments, in the DFT code (29 atoms): 27 s on 8 vCPUs (AMD EPYC)."]}